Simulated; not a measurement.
{"formula": "Fe3RhIr2", "space_group": "Cmmm", "property": "electric field gradients and quadrupole couplings", "method": {"name": "r²SCAN", "program": "dft", "known_error": "These runs use the DFT code's usual PAW data, as the ground state did."}, "notes": ["The gradients are for atoms at rest. Vzz is the tensor's principal value of largest size. A coupling is the size of eQVzz/h, for the isotope's tabulated quadrupole moment Q (Stone, IAEA, INDC(NDS)-0833, 2021). A site's number counts its element's sites in the structure's order.", "Spin–orbit coupling is left out, which can move the gradients at and beside Ir. In our tests it moved some heavy elements' by next to nothing, and Bi's in Bi₂Se₃ by over half.", "The gradients are those of the magnetic state, whose order, uneven filling of the orbitals or slight distortion can give a site a gradient or an asymmetry that the structure's symmetry forbids. Where it makes a site's atoms differ, the largest is given. An NQR line leaves out the hyperfine field of that order, which would split it.", "The remaining notes are on the crystal's structure and ground state.", "r²SCAN puts the magnetic metals Cr, Fe and Co too low in energy beside many of their compounds, so one that has been made can seem unstable, most of all where that element is among its competing phases.", "r²SCAN can give a metal moments that are too large, or that the real one lacks, and can choose the wrong order."], "caution": "Some of these results are doubtful; see the notes after them.", "structure": {"cell": {"a": 4.219, "b": 12.652, "c": 2.994}, "sites": [["Fe", "2a", 0, 0, 0], ["Fe", "4i", 0, 0.3335, 0], ["Rh", "2c", 0.5, 0, 0.5], ["Ir", "4j", 0, 0.1662, 0.5]], "relaxed_in": "r²SCAN", "starting_structure": "a calculated one from the Alexandria database"}, "values": {"sites": {"Fe1": {"Vzz_1e21_V_per_m2": 1.48, "asymmetry": 0.72}, "Fe2": {"Vzz_1e21_V_per_m2": 0.71, "asymmetry": 0.78}, "Rh": {"Vzz_1e21_V_per_m2": -1.68, "asymmetry": 0.25}, "Ir": {"Vzz_1e21_V_per_m2": 1.59, "asymmetry": 0.3, "Vzz_axis": "along c", "isotope": "191Ir", "quadrupole_coupling_size_MHz": 31.4, "highest_NQR_line_MHz": 16.0}}}, "ground_state": {"method": "r²SCAN", "program": "dft", "energy_above_hull_meV_per_atom": 4, "magnetic_order": "antiferromagnetic"}, "notes_on_the_results": {"notes": ["By Löwdin's projections in the DFT code, Ir's d orbitals hold 8.14 electrons, and dxy + dx²−y² − (dxz + dyz)/2 − dz² is +0.02, with z along the axis of Vzz. These counts move charge from anions to cations, so they compare only between sites with like neighbours, and to about 0.03 electron. A positive imbalance makes Vzz more positive, but uneven p orbitals, which aren't counted, often outweigh it.", "The gradient at Ir is less sure than the known error says.", "At Fe1, Fe2 and Rh, a coarser mesh of k-points may change the gradient by up to a quarter, or by 0.04 × 10²¹ V/m² where it is small.", "The remaining notes are on the crystal's structure and ground state.", "The crystal's relaxation moved far from the starting structure."]}, "run_times": {"this_property": ["r²SCAN single point with electric field gradients (12 atoms, 1,125 k-points, spin-polarised): 1.7 min on 16 vCPUs (Intel Xeon).", "r²SCAN single point with electric field gradients on a coarser k-mesh as a check (12 atoms, 540 k-points, spin-polarised): 3.2 min on 4 vCPUs (Intel Xeon).", "r²SCAN single point (12 atoms, 540 k-points, spin-polarised): 49 s on 16 vCPUs (Intel Xeon).", "Together these used 53 vCPU-minutes."]}}